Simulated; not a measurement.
{"formula": "MgCu6Al2", "space_group": "C2/c", "property": "relaxed structure and formation energy", "method": {"name": "r²SCAN", "program": "dft", "known_error": "On alloys and other crystals with few anions or none in our tests, it missed measured formation enthalpies by 0.05 eV per atom and volumes by 1.5% on average. Its competing phases and elements may have used any of our builds. Put on one zero, their energies agreed within 0.13 meV per atom in nine of ten, but about one magnetic run in fifty ended in another state."}, "notes": ["A learned potential took the relaxation's first steps, and DFT finished it. No distortion of lower symmetry was looked for, except any that an order of spins or orbitals brings, so the crystal may be unstable against one.", "The hull is built from a list of measured and predicted phases of these elements, in the same method. Most of those were relaxed by a learned potential and then loosely by DFT, which in a few left the potential's cell as it was.", "In our tests the cohesive energies of 22 transition metals missed by 0.4 eV per atom on average, and a compound carries its elements' errors in proportion.", "The states at the Fermi level are averaged over about 0.1 eV.", "A label such as Cu1 counts that element's sites, in the structure's order.", "The formation energy is relative to hcp Mg, fcc Cu and fcc Al.", "Our list of phases has no other structure of this formula, so none was compared."], "values": {"formation_energy_eV_per_atom": -0.134, "energy_above_hull_meV_per_atom": 76, "cohesive_energy_eV_per_atom": 3.72, "band_gap_eV": 0.0, "states_at_fermi_level_per_eV_per_atom": 0.25, "unenhanced_sommerfeld_coefficient_mJ_per_K2_per_mol_of_atoms": 0.6, "density_g_per_cm3": 6.6, "volume_Å3_per_atom": 12.84, "magnetic_order": "none", "dimensions_of_bonding": 3, "is_polar": false, "nearest_neighbours_Å": {"Cu–Cu": 2.45, "Cu–Al": 2.48, "Mg–Cu": 2.61}, "neighbours": {"Mg": "10 Cu at 2.61 to 2.73 Å and 2 Mg at 3.06 Å", "Cu1": "5 Cu at 2.45 to 2.71 Å, 4 Al (2 at 2.52, 1 at 2.61 and 1 at 2.63 Å) and 1 Mg at 2.61 Å", "Cu2": "2 Al at 2.48 and 2.57 Å, 6 Cu at 2.50 to 2.94 Å and 3 Mg (1 at 2.64, 1 at 2.65 and 1 at 2.68 Å)", "Cu3": "6 Cu (5 at 2.50 to 2.62 and 1 at 2.94 Å), 4 Al at 2.52 to 2.61 Å and 1 Mg at 2.73 Å", "Al": "10 Cu at 2.48 to 2.63 Å"}, "shortest_distances_of_other_pairs_Å": {"Mg–Al": 3.09, "Al–Al": 3.13}, "lowest_mixture_of_other_formulas": [{"formula": "Cu3Al", "space_group": "Pmmn", "share_of_atoms": 0.667, "formation_energy_eV_per_atom": -0.199, "structure_is_from": "the Materials Project"}, {"formula": "Mg2Cu3Al", "space_group": "P6_3/mmc", "share_of_atoms": 0.333, "formation_energy_eV_per_atom": -0.232, "structure_is_from": "Alexandria"}], "energy_above_that_mixture_meV_per_atom": 76}, "structure": {"cell": {"a": 12.068, "b": 8.69, "c": 4.451, "beta": 97.95}, "sites": [["Mg", "4e", 0, 0.1211, 0.25], ["Cu", "8f", 0.0546, 0.3782, 0.5373], ["Cu", "8f", 0.1225, 0.1318, 0.801], ["Cu", "8f", 0.2283, 0.1227, 0.3564], ["Al", "8f", 0.1632, 0.3736, 0.0931]], "relaxed_in": "r²SCAN", "before_relaxation": {"source": "a calculated one from the Alexandria database", "space_group": "C2/c", "cell": {"a": 12.218, "b": 8.81, "c": 4.487, "beta": 97.88}, "sites": [["Mg", "4e", 0, 0.1209, 0.25], ["Cu", "8f", 0.0546, 0.3784, 0.5364], ["Cu", "8f", 0.1223, 0.1322, 0.8011], ["Cu", "8f", 0.229, 0.1225, 0.3552], ["Al", "8f", 0.1627, 0.3737, 0.0934]]}}, "notes_on_the_results": {"notes": ["No lower state came from starting with parallel spins.", "Its electrons could fill whole bands, but these overlap the next by at least 1.92 eV."]}, "run_times": {"relaxation_and_ground_state": ["The learned potential PET-MAD, first guess at the structure, which DFT may not use (18 atoms): 12 s on 4 vCPUs (AMD EPYC).", "r²SCAN single point (18 atoms, 36 k-points, spin-polarised): 37 s on 4 vCPUs (Intel Xeon).", "r²SCAN single point, 4 runs (18 atoms): from 13 s (147 k-points, light settings) to 20 s (384 k-points) on 16 vCPUs (Intel Xeon), summing to 65 s.", "r²SCAN relaxation, 2 runs (18 atoms): 36 s (384 k-points, 4 steps) and 37 s (175 k-points, 5 steps) on 16 vCPUs (Intel Xeon).", "r²SCAN single point with band energies (18 atoms, 243 k-points, bands at 271 k-points): 66 s on 16 vCPUs (Intel Xeon).", "Together these used 58 vCPU-minutes."]}}